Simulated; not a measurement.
{"material": "amorphous Zr₅₉Ta₃₆W₅", "family": "amorphous metals", "design": {"base": "Zr", "second": "W", "second_percent": 5, "third": "Ta", "third_percent": 36, "fourth": null, "fourth_percent": 0}, "nominal_atomic_percent": {"Ta": 36.0, "W": 5.0, "Zr": 59.0}, "method": "One cell of this glass, which learned potentials quenched from the melt and DFT then relaxed. One cell's values scatter about the glass's. So fast a quench leaves more disorder than a real glass has, and the composition may really crystallise or unmix. VASP then calculated the cells in r²SCAN at one k-point, without spin. A cell counts as relaxed if no force is over 0.15 eV/Å. For the moduli, our DFT code relaxed the atoms of this cell further, to a tolerance of 0.01 eV/Å, in r²SCAN at one k-point, at VASP's volume and with spin treated as in VASP. Atoms moved by up to 0.72 Å, so the moduli are of a slightly different structure from the other values'. Our DFT code then relaxed the atoms again under each of six strains, at ±1%. A cell gives no moduli if an atom then moves by over 0.15 Å. One k-point is coarse for a metal, so a finer mesh could move the moduli either way. The moduli are Voigt's averages, an upper bound. Neighbours are counted within the mean of their solid-angle shells, and their means are over the atoms. The mean bond length averages each kind of bond's median. The formation energy is from the elements' crystals and molecules, whose runs had their own cutoff and k-meshes, with no correction.", "check_against_measurements": {"summary": "Against measurements on amorphous metals, this method's mean error, and its root-mean-square error in a change, were: density 3% high and 9% (31 cases); Young's modulus 9% low and 17% (58 cases, and 2 with no value). Over amorphous materials of all sorts, they were 1% high and 2% for 50 bond lengths, and 1% high and 13% for 53 coordination numbers. No formation energy or thermal conductivity was compared. Magnetisations were compared almost only for alloys rich in Fe, Co and Ni. The spins start parallel, so a dilute alloy can keep a moment here and really be no ferromagnet, as Co₄₅Y₅₅ did, with 0.12 T. Moduli for which DFT relaxed the atoms under strain, as here, weren't compared with measurements. In those that were, a learned potential proposed how the atoms shift, which relaxes them less fully, and so gives stiffer values. So this record's method is probably further below measured moduli, on average, than that comparison shows.", "properties": {"density": {"bar": "missed, with an error in a change of 9%, against a bar of 5.5% and 80% for predicting no change", "least_change_taken_as_resolved": "10%"}, "Young's modulus": {"bar": "unchecked", "least_change_taken_as_resolved": "22%"}}}, "atoms_in_the_cell": {"Ta": 36, "W": 5, "Zr": 59}, "density_g_per_cm3": 10.078, "youngs_modulus_gpa": 67.985, "mean_coordination": 12.54, "mean_bond_length_angstrom": 3.121, "formation_energy_ev_per_atom": 0.18, "bulk_modulus_gpa": 116.806, "shear_modulus_gpa": 24.229, "failures": [], "structure_from_the_learned_potential": {"cubic_cell_side_angstrom": 12.868, "positions_angstrom": {"Ta": [[2.24, 6.423, 10.872], [7.388, 3.229, 10.302], [1.954, 1.187, 3.649], [6.752, 8.635, 3.238], [4.302, 4.407, 6.969], [6.648, 5.547, 2.972], [11.786, 5.108, 7.598], [8.505, 11.894, 12.58], [10.752, 3.169, 9.539], [6.326, 5.48, 8.162], [1.862, 4.745, 8.573], [7.76, 1.841, 0.149], [2.826, 0.422, 11.738], [6.569, 4.627, 12.733], [12.794, 12.037, 3.331], [8.884, 4.378, 8.101], [0.968, 9.389, 3.233], [11.965, 7.948, 1.972], [3.352, 1.885, 1.275], [12.589, 5.186, 10.403], [9.225, 4.461, 11.584], [11.305, 0.308, 8.767], [9.13, 11.631, 9.765], [1.325, 3.568, 2.205], [4.612, 10.352, 2.293], [11.47, 11.821, 11.426], [12.86, 1.339, 10.809], [6.851, 0.425, 10.579], [3.976, 10.457, 12.27], [8.633, 1.313, 8.447], [9.689, 1.259, 11.183], [10.124, 12.502, 4.345], [5.439, 12.705, 0.329], [2.574, 11.309, 4.503], [4.59, 0.039, 3.213], [3.749, 6.868, 8.443]], "W": [[1.266, 11.149, 11.671], [11.234, 9.933, 4.246], [8.728, 9.305, 8.519], [9.91, 11.71, 7.001], [5.041, 2.311, 11.916]], "Zr": [[1.869, 3.336, 11.633], [7.661, 6.757, 10.358], [7.838, 7.089, 0.798], [0.462, 0.907, 0.757], [6.03, 2.599, 2.139], [3.141, 1.935, 9.173], [3.758, 4.812, 0.618], [10.749, 8.442, 6.799], [0.658, 5.779, 0.283], [11.657, 10.132, 9.014], [2.347, 11.751, 1.517], [3.845, 4.47, 3.781], [5.506, 6.852, 5.547], [8.91, 4.266, 1.692], [5.903, 2.132, 8.067], [2.199, 6.363, 6.037], [10.105, 4.796, 5.112], [12.255, 10.512, 0.892], [1.687, 6.405, 2.923], [4.555, 4.563, 10.281], [0.288, 2.408, 8.125], [0.442, 9.923, 6.147], [4.765, 7.364, 1.677], [10.451, 2.146, 6.38], [9.434, 9.918, 2.049], [12.255, 7.136, 4.814], [5.077, 2.067, 5.037], [2.127, 8.574, 0.525], [0.647, 7.507, 8.414], [11.506, 3.251, 12.847], [7.394, 12.154, 2.638], [6.074, 8.706, 8.016], [6.784, 11.721, 7.891], [3.619, 12.831, 6.677], [4.976, 7.51, 11.388], [9.273, 7.227, 3.613], [3.326, 9.714, 7.12], [2.69, 9.232, 9.992], [11.668, 5.105, 2.584], [7.567, 0.377, 5.642], [11.853, 2.039, 3.449], [12.834, 0.106, 5.996], [0.245, 4.169, 5.094], [5.482, 10.732, 5.155], [8.4, 10.0, 5.394], [2.379, 2.674, 6.152], [6.711, 9.758, 0.519], [1.312, 12.082, 8.967], [8.344, 6.902, 6.734], [9.634, 9.27, 11.589], [10.44, 6.903, 9.494], [4.278, 11.903, 9.632], [3.469, 8.52, 4.257], [10.651, 6.529, 12.685], [7.193, 4.006, 5.638], [12.749, 8.438, 11.371], [6.663, 10.187, 10.606], [10.312, 0.382, 1.361], [8.77, 2.113, 3.579]]}}, "structure_relaxed_by_dft": {"cubic_cell_side_angstrom": 12.829, "positions_angstrom": {"Ta": [[2.193, 6.474, 10.908], [7.451, 3.236, 10.341], [1.99, 1.212, 3.588], [6.75, 8.636, 3.196], [4.28, 4.368, 6.943], [6.637, 5.548, 2.992], [11.731, 5.173, 7.539], [8.539, 11.885, 12.532], [10.704, 3.222, 9.466], [6.264, 5.416, 8.219], [1.833, 4.715, 8.587], [7.76, 1.781, 0.166], [2.789, 0.424, 11.741], [6.501, 4.634, 12.717], [0.031, 12.047, 3.4], [8.774, 4.353, 8.053], [1.054, 9.374, 3.442], [12.006, 7.963, 2.085], [3.42, 1.875, 1.257], [12.516, 5.201, 10.39], [9.267, 4.67, 11.475], [11.279, 0.292, 8.669], [9.091, 11.634, 9.703], [1.343, 3.561, 2.157], [4.672, 10.32, 2.287], [11.434, 11.755, 11.334], [12.744, 1.388, 10.815], [6.841, 0.441, 10.593], [3.942, 10.365, 12.224], [8.606, 1.349, 8.449], [9.703, 1.303, 11.127], [10.215, 12.415, 4.305], [5.46, 12.617, 0.345], [2.643, 11.34, 4.53], [4.699, 0.038, 3.148], [3.699, 6.834, 8.439]], "W": [[1.29, 11.064, 11.703], [11.053, 9.78, 4.125], [8.558, 9.287, 8.473], [9.839, 11.704, 6.94], [5.01, 2.313, 11.85]], "Zr": [[1.863, 3.324, 11.614], [7.596, 6.886, 10.315], [7.891, 7.025, 0.768], [0.513, 0.887, 0.785], [6.085, 2.57, 2.189], [3.11, 1.862, 9.153], [3.7, 4.821, 0.658], [10.526, 8.362, 6.661], [0.643, 5.726, 0.309], [11.573, 10.084, 8.947], [2.405, 11.7, 1.561], [3.891, 4.264, 3.791], [5.402, 6.752, 5.501], [8.857, 4.205, 1.599], [5.896, 2.217, 8.158], [2.227, 6.289, 6.028], [10.025, 4.789, 5.138], [12.273, 10.545, 0.983], [1.728, 6.364, 2.937], [4.473, 4.518, 10.263], [0.263, 2.476, 8.095], [0.142, 10.22, 6.15], [4.901, 7.351, 1.431], [10.394, 2.114, 6.29], [9.455, 9.819, 1.896], [12.36, 7.165, 4.99], [5.088, 1.8, 5.148], [2.08, 8.531, 0.659], [0.579, 7.466, 8.37], [11.501, 3.304, 0.011], [7.454, 12.029, 2.635], [5.83, 8.804, 7.958], [6.726, 11.76, 7.913], [3.593, 12.555, 6.868], [4.915, 7.446, 11.256], [9.282, 7.229, 3.657], [3.05, 9.463, 6.853], [2.575, 9.238, 9.888], [11.619, 5.159, 2.691], [7.664, 0.364, 5.619], [11.827, 2.079, 3.372], [0.088, 0.333, 5.957], [0.277, 4.097, 5.128], [5.481, 10.629, 5.147], [8.317, 9.946, 5.377], [2.436, 2.547, 6.098], [6.77, 9.719, 0.44], [1.229, 12.089, 9.018], [8.14, 6.918, 6.712], [9.594, 9.258, 11.467], [10.37, 6.9, 9.454], [4.241, 11.833, 9.738], [3.63, 8.367, 4.009], [10.732, 6.611, 12.706], [7.138, 3.91, 5.604], [12.687, 8.467, 11.334], [6.622, 10.173, 10.57], [10.422, 0.448, 1.205], [8.801, 2.088, 3.505]]}}, "run_times": ["tight r²SCAN relaxation in our DFT code, 5 runs (100 atoms): 47 to 161 s each on 16 vCPUs (AMD EPYC).", "r²SCAN relaxations in our DFT code at a strain of each sign, 25 runs (100 atoms): 74 to 199 s each on 16 vCPUs (AMD EPYC, Intel Xeon)."]}